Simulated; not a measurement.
{"formula": "MgCdPu2O8", "space_group": "Cmmm", "property": "phonon spectrum", "method": {"name": "harmonic phonons by finite displacements in r²SCAN", "program": "The DFT code for the forces and phonopy 4.13 for the interpolation, with our own scripts for the force constants and sums", "known_error": "In our tests of r²SCAN on magnetic insulators, mostly with a U, the highest optical frequency at Γ, without any longitudinal shift, was typically 1% from the measured one and at worst 35% (17 crystals), and the entropy, which lacks the spins' part, up to 22% too low (4)."}, "notes": ["The force constants are from frozen waves at 8 distinct wavevectors, on a superlattice that is at least 9 Å across.", "Its magnetic state has less symmetry than its space group, as has any distortion that comes with it, which can split modes, and where it makes two kinds of one named point, the softer is listed.", "The LO–TO splitting is from Born charges and ε∞ found by perturbation theory with PBEsol+U, on the crystal as relaxed in PBEsol+U, with a U of 4 eV on Pu, so the longitudinal modes and the highest frequency are less sure than the rest.", "The optical frequencies at Γ are without the shift of the longitudinal modes.", "On a superlattice under 10 Å across the displacements may be off by 5% or more, since it has few of the long waves on which they rest.", "The sums over the modes are given whether or not the crystal survives to each temperature, and leave out anharmonicity, thermal expansion and the spins' part.", "An instability between the calculated wavevectors could be missed, as could a weak one to a uniform strain.", "The Debye temperature is that of a Debye spectrum with the same mean frequency, and can lie far from the usual one, which rests on the sound waves.", "The dispersion's lines are in the reciprocal axes of the conventional cell, and run from Γ up to the wave that doubles the primitive cell. A point with * is interpolated, which is least sure for the lowest branches, and can make a real mode imaginary. At ζ = 0 the longitudinal modes have their shift for that direction. On a superlattice under 10 Å across, a low mode with * can be off by half or more, as one was in our test of HfVGe. The moments make some equivalent directions unlike. Each line is only one of those, and its indices don't say which.", "Wavevectors q are in the reciprocal axes of the conventional cell.", "The vibrations are calculated without spin–orbit coupling, which can shift them with such heavy atoms.", "We haven't tested the vibrations of any compound of Np, Pu, Am or Cm against measurement.", "The remaining notes are on the crystal's structure and ground state.", "A partly filled 5f shell has several states in r²SCAN, and a calculation can end in one that is up to 0.1 eV per atom above the lowest, with another gap and another ranking of the magnetic orders.", "r²SCAN puts the filled 5f levels of plutonium too high and the empty ones too low, so the real gap may be much wider than r²SCAN's, as it was by 1.5 to 2 eV in our tests of three dioxides.", "r²SCAN can choose the wrong magnetic order, or give one to a crystal that really has none."], "caution": "The crystal's structure or ground state is in some doubt; see the notes after the results.", "structure": {"cell": {"a": 6.617, "b": 6.833, "c": 6.943}, "sites": [["Mg", "2a", 0, 0, 0], ["Cd", "2d", 0, 0, 0.5], ["Pu", "4l", 0, 0.5, 0.2448], ["O", "4i", 0, 0.3057, 0], ["O", "4j", 0, 0.3163, 0.5], ["O", "8o", 0.2124, 0, 0.2344]], "relaxed_in": "r²SCAN", "starting_structure": "a calculated one from the Alexandria database"}, "values": {"has_imaginary_modes": false, "highest_frequency_cm-1": 769, "optical_frequencies_at_gamma_cm-1": [90, 100, 104, 116, 131, 165, 215, 228, 231, 233, 241, 244, 254, 260, 275, 291, 298, 311, 349, 362, 366, 375, 393, 405, 425, 465, 465, 527, 574, 594, 606, 626, 699], "highest_longitudinal_frequency_at_gamma_cm-1": 768, "frequencies_at_zone_boundary_cm-1": {"q = (1, 0, 1/2)": [49, 68, 73, 94, 101, 125, 162, 170, 173, 173, 184, 189, 239, 244, 245, 264, 266, 278, 292, 293, 343, 345, 352, 353, 363, 386, 389, 390, 494, 523, 541, 586, 625, 628, 645, 652], "q = (1, 0, 0)": [52, 57, 66, 72, 88, 117, 124, 160, 175, 191, 196, 218, 236, 240, 248, 248, 254, 281, 294, 295, 310, 312, 327, 379, 386, 389, 393, 400, 476, 538, 549, 618, 621, 629, 635, 701], "q = (0, 0, 1/2)": [59, 60, 66, 72, 96, 118, 140, 161, 163, 174, 176, 225, 246, 246, 248, 258, 274, 284, 295, 320, 332, 339, 344, 356, 389, 396, 436, 455, 481, 498, 513, 524, 615, 617, 653, 673], "q = (1/2, 1/2, 0)": [72, 77, 85, 95, 105, 110, 126, 129, 150, 202, 218, 218, 231, 245, 248, 259, 267, 279, 293, 321, 330, 352, 358, 358, 365, 371, 390, 397, 488, 498, 499, 526, 570, 687, 694, 749], "q = (1/2, 1/2, 1/2)": [77, 81, 88, 90, 98, 133, 147, 151, 163, 171, 190, 232, 233, 255, 260, 260, 277, 280, 284, 303, 310, 334, 351, 363, 374, 380, 383, 395, 484, 493, 512, 540, 569, 610, 722, 726]}, "dispersion_cm-1": {"(ζ, 0, 0)": {"ζ = 0": [0, 0, 0, 100, 100, 104, 116, 131, 165, 215, 231, 233, 241, 244, 254, 259, 275, 284, 291, 303, 311, 349, 362, 366, 375, 393, 405, 425, 465, 465, 527, 574, 594, 606, 699, 768], "ζ = 1/2*": [39, 68, 81, 97, 97, 102, 128, 131, 172, 205, 209, 223, 245, 253, 256, 258, 273, 277, 290, 308, 315, 348, 351, 359, 374, 379, 394, 401, 470, 493, 526, 528, 570, 674, 696, 758], "ζ = 1": [52, 57, 66, 72, 88, 117, 124, 160, 175, 191, 196, 218, 236, 240, 248, 248, 254, 281, 294, 295, 310, 312, 327, 379, 386, 389, 393, 400, 476, 538, 549, 618, 621, 629, 635, 701]}, "(0, ζ, 0)": {"ζ = 0": [0, 0, 0, 90, 100, 104, 116, 131, 168, 215, 228, 231, 233, 241, 244, 254, 262, 275, 298, 311, 329, 349, 362, 366, 375, 393, 405, 425, 465, 467, 574, 594, 599, 606, 626, 699], "ζ = 1/2*": [45, 48, 83, 90, 100, 115, 128, 133, 151, 209, 213, 213, 225, 232, 252, 254, 262, 273, 296, 312, 321, 334, 339, 371, 381, 388, 393, 407, 487, 497, 548, 606, 612, 625, 630, 706], "ζ = 1": [52, 57, 66, 72, 88, 117, 124, 160, 175, 191, 196, 218, 236, 240, 248, 248, 254, 281, 294, 295, 310, 312, 327, 379, 386, 389, 393, 400, 476, 538, 549, 618, 621, 629, 635, 701]}, "(0, 0, ζ)": {"ζ = 0": [0, 0, 0, 90, 100, 104, 116, 132, 165, 215, 228, 231, 233, 241, 244, 254, 260, 275, 291, 298, 311, 349, 366, 375, 393, 395, 417, 465, 465, 527, 532, 574, 597, 606, 626, 699], "ζ = 1/4*": [27, 35, 72, 88, 90, 105, 119, 137, 171, 197, 208, 227, 239, 246, 247, 255, 269, 287, 289, 296, 323, 347, 362, 364, 390, 396, 420, 469, 472, 512, 521, 545, 609, 623, 626, 690], "ζ = 1/2": [59, 60, 66, 72, 96, 118, 140, 161, 163, 174, 176, 225, 246, 246, 248, 258, 274, 284, 295, 320, 332, 339, 344, 356, 389, 396, 436, 455, 481, 498, 513, 524, 615, 617, 653, 673]}}, "density_of_states": {"bin_width_cm-1": 40, "percent_of_modes": [0, 7, 9, 7, 6, 7, 12, 8, 7, 12, 2, 1, 6, 4, 3, 2, 2, 3, 1, 0]}, "mean_frequency_cm-1": 314, "mean_frequency_by_element_cm-1": {"Mg": 267, "Cd": 134, "Pu": 159, "O": 381}, "debye_temperature_of_the_mean_frequency_K": 603, "widest_gap_cm-1": 0, "zero_point_energy_meV_per_atom": 58.5, "vibrational_free_energy_meV_per_atom": {"50 K": 58, "100 K": 56, "200 K": 45, "298 K": 27, "600 K": -69, "1000 K": -252}, "vibrational_entropy_J_per_K_mol_atoms": {"50 K": 1.8, "100 K": 5.9, "200 K": 14.8, "298 K": 22.1, "600 K": 37.6, "1000 K": 49.8}, "isochoric_heat_capacity_J_per_K_mol_atoms": {"50 K": 3.6, "100 K": 9.0, "200 K": 16.5, "298 K": 20.1, "600 K": 23.5, "1000 K": 24.4}, "isochoric_specific_heat_at_298_K_J_per_g_K": 0.321, "mean_on_site_force_constant_N_per_m": {"Mg": 109, "Cd": 153, "Pu": 633, "O": 162}, "rms_displacement_along_one_axis_at_298_K_Å": {"Mg": 0.083, "Cd": 0.082, "Pu": 0.063, "O": 0.093}, "rms_displacement_along_one_axis_at_0_K_Å": {"Mg": 0.053, "Cd": 0.037, "Pu": 0.026, "O": 0.06}, "rms_displacement_by_axis_at_298_K_Å": {"Mg": {"a": 0.087, "b": 0.08, "c": 0.082}, "Cd": {"a": 0.096, "b": 0.07, "c": 0.076}, "Pu": {"a": 0.06, "b": 0.075, "c": 0.05}, "O": {"a": 0.092, "b": 0.1, "c": 0.086}}}, "ground_state": {"method": "r²SCAN", "program": "dft", "energy_above_hull_meV_per_atom": 13, "magnetic_order": "antiferromagnetic"}, "notes_on_the_results": {"notes": ["The zone's boundary is listed only where a wave doubles the cell. The softest mode there has 70% of its kinetic energy on Pu, 18% on Cd and 13% on O, and moves the atoms mostly along b.", "The spectrum has no gap wider than 6 cm⁻¹.", "The forces are those of its calculated antiferromagnetic order at 0 K.", "The remaining notes are on the crystal's structure and ground state.", "The ground state's moments on plutonium are the spins alone, without the orbital moments that spin–orbit coupling brings. The real moments on plutonium, and their order, may be quite different, or they may vanish.", "In its magnetic order, a distortion strains the crystal by up to 0.5% and shifts atoms by up to 0.05 Å, which is averaged out in the structure that is given."]}, "run_times": {"this_property": ["r²SCAN single point, 102 runs (spin-polarised): from 37 s (24 atoms, 192 k-points) to 22 min (48 atoms, 96 k-points) on 16 vCPUs, summing to 13 h.", "PBEsol+U single point, 5 runs (24 atoms, spin-polarised): from 43 s (16 k-points, light settings) to 89 s (36 k-points) on 4 vCPUs (Intel Xeon), summing to 5.1 min.", "PBEsol+U single point (24 atoms, 36 k-points, spin-polarised): 2.5 min on 16 vCPUs (Intel Xeon).", "PBEsol+U search for the lowest filling of the orbitals, 3 runs (24 atoms, 12 k-points, spin-polarised, light settings): 66 s to 4.3 min each on 4 vCPUs, summing to 9.8 min.", "PBEsol+U relaxation, 4 runs (24 atoms, spin-polarised): from 3.2 min (120 k-points, 2 steps) to 15 min (36 k-points, 12 steps) on 16 vCPUs (Intel Xeon), summing to 33 min.", "PBEsol+U single point with band energies, 2 runs (24 atoms, 120 k-points, spin-polarised): 2.1 min (bands at 39 k-points) and 3.2 min (bands at 92 k-points) on 16 vCPUs (Intel Xeon).", "PBEsol+U DFPT permittivity and Born charges with their ground state (24 atoms, 90 k-points, 360-point k-mesh for the field's response in a reduced basis, spin-polarised): 9.3 min on 32 vCPUs (Intel Xeon).", "phonopy, phonon spectrum and thermal properties from given force constants (12 atoms): 9 s on 4 vCPUs (Intel Xeon).", "phonopy, phonon density of states from given force constants (12 atoms): 4 s on 4 vCPUs (Intel Xeon).", "phonopy, phonon dispersion from given force constants (12 atoms): 2 s on 4 vCPUs (AMD EPYC).", "Together these used 230 vCPU-hours."]}}